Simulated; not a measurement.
{"formula": "Ca4ZnCoSi4O14", "space_group": "P-4", "property": "orbital make-up of the electronic states", "method": {"name": "r²SCAN+U (U = 2.3 eV on Co), with Löwdin's projections of the states", "program": "our DFT code", "known_error": "In our tests on eleven compounds of Cr to Ni, VASP's U, which acts on other orbitals than our DFT code's, gave the d states 1 to 9 points more of the valence edge, in one made the lowest empty state another band's, and moved the d states' centre up by up to 0.4 eV and the anion's p down by up to 0.6 in the five where those were compared, while another choice of orbitals often changes a share by 10 to 60% of itself."}, "notes": ["Our DFT code projects the states on free atoms' orbitals, made orthogonal by Löwdin's method, and our own script averages over energy, so counts and shares are approximate.", "A shell's centre is the mean energy of the middle 80% of its filled states, over all its element's atoms, and its marks are the means around their 10% and 90% points. Its count includes its share of the bonds, so a formally empty shell has one too.", "What a shell has below the lowest energy that is counted, as in the 2s bands of N, O and F, is left out, so its count can be short.", "In our tests against measurement (in arXiv:1505.05245 and arXiv:2007.11150), r²SCAN put the d states of Zn and Cd 1.6 to 3.2 eV too high.", "Energies are from the valence-band top, and states are counted down to −12 eV, or −17 for Zn 3d. A shell may have gaps between its marks, so its centre is a mean and needn't be a level. Weight in a distant band can pull a mark far out, and the centre too.", "The U lowers the filled states of the shell that it acts on and raises the empty ones, so these figures depend on its size.", "The shares of the highest filled and the lowest empty state are means over any states that are degenerate with them. Those within 0.3 eV can differ, since a flatter band nearby can outweigh that state.", "The empty d shell of Ca is projected on for the shares, and not for the counts.", "The d shell of Ca is wide enough to take in part of the neighbours' states, so its weight in the filled states can be too high.", "The remaining notes are on the crystal's structure and ground state.", "In our tests on oxides, the gap in r²SCAN with a U missed measured ones by 0.5 eV on average, and was about as often too wide as too narrow.", "r²SCAN+U can choose the wrong magnetic order, or give one to a crystal that really has none."], "caution": "Some of these results are doubtful; see the notes after them.", "structure": {"cell": {"a": 7.821, "c": 4.997}, "sites": [["Ca", "4h", 0.1682, 0.3311, 0.4977], ["Zn", "1a", 0, 0, 0], ["Co", "1c", 0.5, 0.5, 0], ["Si", "4h", 0.1403, 0.6414, 0.9321], ["O", "2g", 0, 0.5, 0.8157], ["O", "4h", 0.0807, 0.8148, 0.7785], ["O", "4h", 0.1424, 0.6419, 0.2517], ["O", "4h", 0.3137, 0.5834, 0.7768]], "relaxed_in": "r²SCAN+U (U = 2.3 eV on Co)", "starting_structure": "a calculated one from the Alexandria database"}, "values": {"filled_shells": {"Zn 3d": {"electrons_per_atom": 9.9, "centre_eV": -4.59, "lower_mark_eV": -6.0, "upper_mark_eV": -2.1}, "Co 3d": {"electrons_per_atom": 7.2, "centre_eV": -2.29, "lower_mark_eV": -5.3, "upper_mark_eV": -0.2}, "Si 3p": {"electrons_per_atom": 0.9, "centre_eV": -5.09, "lower_mark_eV": -7.4, "upper_mark_eV": -2.8}, "O 2p": {"electrons_per_atom": 5.2, "centre_eV": -3.56, "lower_mark_eV": -6.3, "upper_mark_eV": -1.7}}, "shares_within_0.3_eV_of_the_valence_band_top_percent": {"Co 3d": 78, "O 2p": 19, "Ca 3d": 1, "the rest": 1}, "shares_within_0.3_eV_of_the_conduction_band_bottom_percent": {"Ca 3d": 9, "O 2p": 6, "Si 3p": 1, "the rest": 83}, "shares_of_the_highest_filled_state_percent": {"Co 3d": 73, "O 2p": 25, "Ca 3d": 1, "the rest": 1}, "shares_of_the_lowest_empty_state_percent": {"Ca 3d": 8, "O 2p": 4, "Si 3p": 1, "the rest": 87}, "other_spins_edge_below_the_valence_band_top_eV": 0.82, "other_spins_edge_above_the_conduction_band_bottom_eV": 0.05, "top_and_bottom_have_opposite_spins": true}, "ground_state": {"method": "r²SCAN+U", "program": "our DFT code", "energy_above_hull_meV_per_atom": 11, "magnetic_order": "ferromagnetic", "kind_of_order_is_decided_in_this_method": false}, "notes_on_the_results": {"notes": ["The rest of the states lies in shells that aren't named, such as most elements' outer s, or in no orbital, as between the atoms. At the conduction-band bottom it is so large that the named shells are a poor description. Most metals' empty p shells aren't projected on, so their neighbours' counts and shares take in part of that weight.", "The remaining notes are on the crystal's structure and ground state.", "The magnetic order is undecided, since the lowest states are too close to rank with confidence.", "The electrons with a U may settle in several states, and this is the lowest that a search found in this cell."]}, "run_times": {"this_property": ["Our DFT code, r²SCAN+U single point with density of states, 2 runs (24 atoms, 80 k-points, 539-point k-mesh for the density of states, spin-polarised): 93 s to 2.2 min each on 16 vCPUs (AMD EPYC).", "Of these, the runs added for the analysis of the shells (methods run: r²SCAN+U) used 36 vCPU-minutes.", "Of these, the runs added for the analysis of the band edges (methods run: r²SCAN+U) used 25 vCPU-minutes.", "A calculation may also rest on runs that weren't added for it."]}}